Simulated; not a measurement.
{"material": "amorphous Al₆₃Si₂₂B₁₅ oxide", "family": "silicate glasses and oxynitrides", "design": {"base": "Al", "second": "Si", "second_percent": 22, "third": "B", "third_percent": 15, "fourth": null, "fourth_percent": 0, "nitrogen": 0}, "nominal_atomic_percent": {"Al": 24.14, "B": 5.75, "O": 61.69, "Si": 8.43}, "method": "One cell of this glass, which learned potentials quenched from the melt and DFT then relaxed. One cell's values scatter about the glass's. Springs kept the hot anions from pairing. So fast a quench leaves more disorder than a real glass has, and the composition may really crystallise or unmix. VASP then calculated the cells in r²SCAN+rVV10 at one k-point, without spin. A cell counts as relaxed if no force is over 0.15 eV/Å. A learned potential proposes how the ions follow a strain or a field, and directions in which it slides are pinned. That can leave one cell's modulus a fifth too high. The moduli are Voigt's averages, an upper bound. Neighbours are counted within 1.32 times the cation's usual distance to its three nearest anions, and their means are over the cations. The mean bond length averages each kind of bond's median. The formation energy is from the elements' crystals and molecules, whose runs had their own cutoff and k-meshes, with no correction. The electrons' responses are plain r²SCAN's. The spectrum is of independent electrons on a finer mesh, with the empty bands raised by HSE06's shift. Tauc's line is fitted where α is 30,000 to 200,000 per cm, and no gap is given where it ends well below the cells' lowest transitions. The index is at 633 nm, from ε∞ in a finite field, with that spectrum's dispersion.", "check_against_measurements": {"summary": "Against measurements on dense films and bulk glasses of oxides and oxynitrides, this method's mean error, and its root-mean-square error in a change, were: density 1% low and 5% (45 cases); Young's modulus 18% low and 21% (29 cases); index 1% high and 3% (34 cases); dielectric constant κ 3% low and 37% (76 cases); Tauc gap 13% low and 23% (31 cases, and 1 with no value). Over amorphous materials of all sorts, they were 1% high and 2% for 50 bond lengths, and 1% high and 13% for 53 coordination numbers. No formation energy or thermal conductivity was compared.", "properties": {"density": {"bar": "met", "least_change_taken_as_resolved": "12%"}, "Young's modulus": {"bar": "missed, with an error in a change of 21% (23% among films), against a bar of 11% and 64% for predicting no change", "least_change_taken_as_resolved": "26%"}, "refractive index": {"bar": "missed, with an error in a change of 4.1% among films, against a bar of 3.5% and 19% for predicting no change", "least_change_taken_as_resolved": "7%"}, "dielectric constant κ": {"bar": "missed, with an error in a change of 37% (45% among films), against a bar of 15% and 90% for predicting no change", "least_change_taken_as_resolved": "45%"}, "Tauc gap": {"bar": "missed, with an error in a change of 23%, against a bar of 9% and 39% for predicting no change", "least_change_taken_as_resolved": "26%"}, "mean bond length": {"bar": "missed, with an error in a change of 2.7% among films, against a bar of 2% and 22% for predicting no change", "least_change_taken_as_resolved": "4%"}, "mean coordination number": {"bar": "missed, with an error in a change of 13% (15% among films), against a bar of 10% and 69% for predicting no change", "least_change_taken_as_resolved": "17%"}}}, "atoms_in_the_cell": {"Al": 24, "B": 6, "O": 61, "Si": 8}, "density_g_per_cm3": 2.653, "youngs_modulus_gpa": 91.454, "mean_coordination": 4.026, "mean_bond_length_angstrom": 1.71, "formation_energy_ev_per_atom": -3.015, "bulk_modulus_gpa": 65.977, "shear_modulus_gpa": 36.035, "failures": [], "structure_from_the_learned_potential": {"cubic_cell_side_angstrom": 10.629, "positions_angstrom": {"Al": [[0.923, 10.04, 8.274], [7.736, 7.562, 7.427], [6.029, 10.053, 3.893], [4.965, 4.175, 6.261], [5.085, 4.664, 0.439], [5.643, 7.88, 10.099], [0.875, 2.686, 3.811], [3.035, 2.083, 5.184], [8.953, 4.291, 4.835], [7.209, 10.515, 8.644], [3.689, 3.985, 3.126], [7.188, 10.43, 0.792], [8.185, 3.579, 10.248], [7.961, 1.515, 4.738], [0.533, 5.173, 2.869], [9.748, 6.666, 0.464], [3.969, 7.02, 2.225], [0.567, 8.546, 5.286], [10.307, 9.789, 0.527], [9.204, 1.708, 1.963], [4.951, 6.79, 7.496], [3.02, 9.351, 0.922], [9.198, 10.273, 6.673], [1.518, 0.281, 2.714]], "B": [[6.057, 2.027, 10.491], [9.937, 6.069, 6.709], [6.961, 6.061, 5.299], [7.463, 6.259, 0.273], [3.139, 8.551, 9.074], [8.134, 8.272, 4.7]], "O": [[4.031, 6.931, 3.942], [0.156, 1.465, 2.709], [1.309, 10.174, 1.097], [1.931, 5.827, 8.874], [4.516, 2.55, 2.516], [1.892, 8.406, 8.421], [7.092, 1.189, 10.151], [4.624, 7.974, 6.345], [0.183, 9.601, 6.726], [1.524, 0.969, 7.902], [6.331, 0.772, 5.11], [2.286, 1.482, 3.768], [0.13, 5.556, 1.284], [3.88, 0.974, 6.117], [3.434, 0.103, 1.968], [2.278, 8.359, 5.416], [9.423, 8.24, 5.019], [6.075, 6.13, 0.145], [5.7, 2.729, 6.798], [7.597, 5.304, 4.405], [10.413, 7.137, 9.547], [6.649, 9.407, 10.078], [4.311, 5.228, 1.964], [8.031, 7.41, 0.627], [10.101, 5.131, 5.798], [8.369, 2.914, 5.874], [7.427, 9.029, 3.848], [8.353, 5.276, 0.001], [4.63, 8.173, 1.012], [4.089, 5.168, 7.518], [3.218, 9.634, 9.841], [7.963, 3.459, 8.538], [6.329, 3.368, 0.091], [3.808, 4.367, 9.992], [7.301, 7.406, 5.576], [8.818, 6.253, 7.428], [2.31, 3.387, 8.004], [6.387, 7.211, 8.454], [4.107, 7.594, 9.021], [8.052, 9.253, 7.576], [10.15, 3.88, 3.631], [10.325, 9.974, 9.467], [4.471, 9.441, 4.175], [3.951, 3.656, 4.894], [0.886, 9.372, 3.529], [9.149, 0.396, 5.161], [8.504, 0.991, 7.749], [6.02, 0.209, 2.172], [10.361, 8.186, 1.404], [0.677, 6.804, 3.602], [7.997, 2.1, 3.149], [4.863, 1.475, 0.203], [0.428, 6.903, 6.947], [1.931, 4.059, 3.114], [5.971, 5.612, 6.13], [9.225, 2.675, 0.569], [1.393, 2.609, 5.717], [10.332, 2.899, 7.677], [8.866, 10.608, 1.267], [5.796, 0.25, 7.749], [2.365, 7.864, 1.83]], "Si": [[0.875, 8.022, 2.563], [0.928, 7.007, 8.489], [4.639, 1.146, 1.788], [1.195, 2.414, 7.357], [3.803, 8.192, 4.987], [2.997, 4.659, 8.667], [5.407, 1.161, 6.519], [8.76, 2.601, 7.491]]}}, "structure_relaxed_by_dft": {"cubic_cell_side_angstrom": 10.619, "positions_angstrom": {"Al": [[0.921, 10.032, 8.27], [7.731, 7.552, 7.425], [6.026, 10.039, 3.877], [4.96, 4.164, 6.266], [5.088, 4.658, 0.448], [5.639, 7.867, 10.089], [0.878, 2.693, 3.797], [3.025, 2.07, 5.182], [8.938, 4.276, 4.813], [7.202, 10.5, 8.639], [3.693, 3.988, 3.132], [7.183, 10.408, 0.793], [8.176, 3.587, 10.238], [7.941, 1.513, 4.731], [0.541, 5.181, 2.877], [9.746, 6.667, 0.458], [3.965, 7.017, 2.221], [0.57, 8.532, 5.285], [10.293, 9.786, 0.53], [9.194, 1.715, 1.959], [4.954, 6.774, 7.492], [3.022, 9.346, 0.925], [9.189, 10.265, 6.672], [1.521, 0.29, 2.709]], "B": [[6.049, 2.024, 10.475], [9.928, 6.05, 6.698], [6.952, 6.06, 5.292], [7.463, 6.263, 0.276], [3.139, 8.544, 9.061], [8.135, 8.264, 4.688]], "O": [[4.034, 6.923, 3.939], [0.154, 1.468, 2.705], [1.306, 10.162, 1.1], [1.93, 5.823, 8.872], [4.53, 2.563, 2.514], [1.891, 8.4, 8.401], [7.078, 1.174, 10.136], [4.623, 7.965, 6.346], [0.184, 9.593, 6.722], [1.522, 0.97, 7.901], [6.316, 0.765, 5.096], [2.299, 1.499, 3.743], [0.143, 5.574, 1.292], [3.86, 0.951, 6.113], [3.429, 0.109, 1.97], [2.279, 8.344, 5.412], [9.424, 8.222, 5.008], [6.073, 6.124, 0.149], [5.686, 2.71, 6.8], [7.594, 5.308, 4.392], [10.402, 7.14, 9.528], [6.64, 9.39, 10.067], [4.308, 5.227, 1.964], [8.032, 7.417, 0.636], [10.083, 5.1, 5.796], [8.358, 2.906, 5.862], [7.42, 9.01, 3.827], [8.361, 5.282, 10.618], [4.622, 8.169, 1.008], [4.096, 5.161, 7.526], [3.204, 9.628, 9.831], [7.939, 3.469, 8.528], [6.331, 3.366, 0.099], [3.807, 4.354, 9.993], [7.298, 7.402, 5.575], [8.814, 6.248, 7.423], [2.31, 3.39, 7.977], [6.387, 7.191, 8.452], [4.108, 7.586, 9.01], [8.054, 9.24, 7.578], [10.14, 3.881, 3.609], [10.307, 9.974, 9.458], [4.47, 9.432, 4.17], [3.943, 3.643, 4.901], [0.888, 9.375, 3.535], [9.115, 0.379, 5.154], [8.487, 0.994, 7.734], [6.014, 0.206, 2.162], [10.348, 8.187, 1.403], [0.67, 6.809, 3.614], [7.986, 2.108, 3.146], [4.847, 1.481, 0.2], [0.435, 6.89, 6.926], [1.936, 4.072, 3.124], [5.965, 5.601, 6.125], [9.215, 2.674, 0.562], [1.372, 2.586, 5.704], [10.314, 2.904, 7.684], [8.857, 10.604, 1.271], [5.791, 0.219, 7.73], [2.365, 7.861, 1.839]], "Si": [[0.871, 8.024, 2.566], [0.93, 7.003, 8.471], [4.633, 1.152, 1.786], [1.184, 2.414, 7.351], [3.804, 8.183, 4.986], [2.997, 4.65, 8.666], [5.393, 1.14, 6.509], [8.741, 2.606, 7.483]]}}, "run_times": ["melt and quench on the learned potential PET-MAD-S 1.6 (with VASP's single points, to correct its pressure), 6 runs (99 to 102 atoms): 4,167 to 7,602 s each on 4 vCPUs (AMD EPYC, Intel Xeon).", "r²SCAN+rVV10 relaxation in VASP, 6 runs (99 to 102 atoms): 200 to 423 s each on 16 vCPUs (AMD EPYC, Intel Xeon).", "r²SCAN response to a field in VASP, 4 runs (99 to 102 atoms): 650 to 1,181 s each on 16 vCPUs (AMD EPYC, Intel Xeon).", "r²SCAN+rVV10 force constants in VASP, 4 runs (99 to 102 atoms): 459 to 1,015 s each on 16 vCPUs (AMD EPYC, Intel Xeon).", "r²SCAN+rVV10 elastic constants in VASP, 6 runs (99 to 102 atoms): 536 to 787 s each on 16 vCPUs (AMD EPYC, Intel Xeon).", "HSE06 levels in VASP, 4 runs (99 to 102 atoms): 108 to 143 s each on 16 vCPUs (AMD EPYC).", "r²SCAN optical spectrum in VASP, 4 runs (99 to 102 atoms): 368 to 649 s each on 16 vCPUs (AMD EPYC, Intel Xeon).", "r²SCAN response to a field in VASP (again, by damped steps, as the Born charges had missed their sum rule) (102 atoms): 1,574 s on 16 vCPUs (AMD EPYC)."]}